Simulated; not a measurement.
{"formula": "Sc3Fe4Ge2Si2", "space_group": "Immm", "property": "orbital make-up of the electronic states", "method": {"name": "r²SCAN, with Löwdin's projections of the states", "program": "our DFT code", "known_error": "In our tests on 61 crystals, our DFT code and VASP agreed within 0.05 eV on a centre and 1 point on a share nine times in ten, but another choice of orbitals often changes a share by 10 to 60% of itself, and typically moves a centre by 0.1 eV, or by 0.3 for an early metal's d and 0.7 for a metal's p."}, "notes": ["Our DFT code projects the states on free atoms' orbitals, made orthogonal by Löwdin's method, and our own script averages over energy, so counts and shares are approximate.", "A shell's centre is the mean energy of the middle 80% of its filled states, over all its element's atoms, and its marks are the means around their 10% and 90% points. Its count includes its share of the bonds, so a formally empty shell has one too.", "Energies are from the Fermi level, and states are counted down to −12 eV, or −17 for Sc 3d, Ge 4s, Ge 4p and Si 3p. A shell may have gaps between its marks, so its centre is a mean and needn't be a level. Weight in a distant band can pull a mark far out, and the centre too.", "Densities of states are of both spins, and are converged to about 5%, except beside narrow peaks and in dips. Those at the Fermi level are averaged over about 0.1 eV, so beside a steep edge they take in its tail.", "The rest of the states lies in shells that aren't named, such as most elements' outer s, or in no orbital, as between the atoms. Most metals' empty p shells aren't projected on, so their neighbours' counts and shares take in part of that weight.", "The d shell of Sc is wide enough to take in part of the neighbours' states, so its weight in the filled states and at the Fermi level can be too high.", "The remaining notes are on the crystal's structure and ground state.", "r²SCAN puts the magnetic metals Cr, Fe and Co too low in energy beside many of their compounds, so one that has been made can seem unstable, most of all where that element is among its competing phases.", "r²SCAN can give a metal moments that are too large, or that the real one lacks, and can choose the wrong order."], "caution": "The crystal's structure or ground state is in some doubt; see the notes after the results.", "structure": {"cell": {"a": 3.96, "b": 6.625, "c": 12.831}, "sites": [["Sc", "2a", 0, 0, 0], ["Sc", "4j", 0.5, 0, 0.3749], ["Fe", "8l", 0, 0.3176, 0.3193], ["Ge", "4h", 0, 0.1977, 0.5], ["Si", "4i", 0, 0, 0.2245]], "relaxed_in": "r²SCAN", "starting_structure": "a calculated one from the Open Quantum Materials Database"}, "values": {"filled_shells": {"Sc 3d": {"electrons_per_atom": 1.9, "centre_eV": -2.16, "lower_mark_eV": -6.6, "upper_mark_eV": -0.3}, "Fe 3d": {"electrons_per_atom": 6.8, "centre_eV": -2.63, "lower_mark_eV": -4.4, "upper_mark_eV": -0.8}, "Ge 4s": {"electrons_per_atom": 1.4, "centre_eV": -9.0, "lower_mark_eV": -10.7, "upper_mark_eV": -5.4}, "Ge 4p": {"electrons_per_atom": 3.3, "centre_eV": -2.95, "lower_mark_eV": -5.8, "upper_mark_eV": -1.1}, "Si 3p": {"electrons_per_atom": 3.3, "centre_eV": -3.57, "lower_mark_eV": -5.5, "upper_mark_eV": -1.2}}, "states_at_the_fermi_level_per_eV_per_atom": 0.62, "mean_states_per_eV_per_atom_in_ranges_from_the_fermi_level": {"−1.5 to 0 eV": 0.74, "−0.3 to 0 eV": 0.55, "0 to 0.3 eV": 0.62, "0 to 1.5 eV": 0.68}, "shares_at_the_fermi_level_percent": {"Fe 3d": 52, "Sc 3d": 31, "Si 3p": 5, "Ge 4p": 4, "the rest": 8}, "states_at_the_fermi_level_per_eV_per_atom_of_its_element": {"Sc 3d": 0.7, "Fe 3d": 0.88, "Ge 4s": 0.011, "Ge 4p": 0.15, "Si 3p": 0.17}}, "ground_state": {"method": "r²SCAN", "program": "our DFT code", "energy_above_hull_meV_per_atom": 23, "magnetic_order": "antiferromagnetic"}, "notes_on_the_results": {"notes": ["Within 1.5 eV of the Fermi level the density of states, per eV and atom and averaged over about 0.1 eV, is highest (1.03) at −1.35 eV. Within 1.5 eV of the Fermi level it is lowest (0.47) at −0.35 eV.", "The remaining notes are on the crystal's structure and ground state.", "In its magnetic order, a distortion shifts atoms by up to 0.02 Å, which is averaged out in the structure that is given."]}, "run_times": {"this_property": ["Our DFT code, r²SCAN single point with density of states (22 atoms, 6×6×6 k-mesh, 1,210-point k-mesh for the density of states, spin-polarised): 6.7 min on 16 vCPUs (AMD EPYC)."]}}